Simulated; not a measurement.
{"formula": "Sr3In2P4", "space_group": "Pnnm", "property": "point defect", "of": {"defect": "Sr on In's site"}, "method": {"name": "HSE06 supercell at one k-point, with the atoms held where r²SCAN+rVV10 left them after a search in PBEsol, and corrected for its size", "program": "VASP 6.6.1, with our DFT code for the band gap and the permittivities, and pydefect 0.10.1 for the correction"}, "notes": ["Charges from +1 to −1 were calculated, in a supercell of 72 atoms whose images lie 11.0 Å apart. There, at one mean-value k-point, away from Γ, VASP relaxed eight defect structures with PBEsol, and then, with r²SCAN+rVV10, the best at each charge that the defect held. A relaxation stops, often at its first step in the second functional, once it is predicted to gain under 4 meV more in the first or 8 meV in the second, and that gain is counted. One that runs out of steps may have up to 50 meV left. The size correction (after Kumagai and Oba) uses a static permittivity of 14.8 to 17.5 by axis.", "Only the nearest neighbours are listed, so longer bonds may be left out.", "A shallow level's depth isn't the hybrid's own, since the model takes its mass and permittivity from the study in r²SCAN."], "caution": "The crystal's structure or ground state is in some doubt; see the notes after the results.", "structure": {"cell": {"a": 6.849, "b": 16.289, "c": 4.297}, "sites": [["Sr", "2a", 0, 0, 0], ["Sr", "4g", 0.2883, 0.1985, 0], ["In", "4g", 0.1341, 0.4146, 0], ["P", "4g", 0.2388, 0.5676, 0], ["P", "4g", 0.2453, 0.8339, 0]], "relaxed_in": "r²SCAN+rVV10", "starting_structure": "a calculated one from the Materials Project"}, "values": {"host_band_gap_eV": 1.33, "stable_charges": [0, -1], "transition_levels": [{"charges": "0/-1", "above_valence_band_eV": 0.02, "below_conduction_band_eV": 1.31, "kind": "shallow acceptor"}]}, "ground_state": {"method": "r²SCAN+rVV10", "program": "our DFT code", "energy_above_hull_meV_per_atom": 0, "magnetic_order": "none"}, "notes_on_the_results": {"notes": ["VASP then ran HSE06 on three of the defect's structures and on the perfect cell, with the atoms held. Those are the states that were stable in r²SCAN or might become so, and the hybrid hasn't tested any other charge. The valence-band top is the perfect cell's highest level, moved by r²SCAN's step from its k-point to the true top, and the gap of 1.3 eV is HSE06's by our DFT code.", "As the Fermi level rises through the gap, the defect's charge goes from 0 to −1. (0/−1) is shallow: no deeper state of its hole was found, and a hydrogen-like model with a calculated band mass of 0.38 free-electron masses binds it by roughly 0.021 eV. No positive state was found to be stable in the gap (though the crossing (+1/−1) lies only 0.17 eV inside the valence band).", "Counting from the valence-band top, the study from r²SCAN+rVV10's energies, in the same gap, has (0/−1) shallow, about 0.021 eV from the valence-band top by a hydrogen-like model.", "At a charge of −1, it has 4 P at 2.85 to 2.90 Å and 1 In at 3.32 Å, where In had 4 P at 2.57 to 2.65 Å and 1 In at 3.33 Å.", "The remaining notes are on the crystal's structure and ground state.", "Learned potentials relaxed some other structures of this formula and put them higher, and DFT didn't calculate them, so one may still be lower.", "At its size, the gap in r²SCAN+rVV10 is typically 20 to 40% too narrow, by our tests, and can be under half the real one."], "on_the_method": {"known_error": "This sort of defect wasn't checked systematically, but donors' levels deeper than 0.1 eV were 0.3 eV from measured ones on average, and anion vacancies' 0.5 eV."}}, "run_times": {"this_property": ["Our DFT code, r²SCAN single point, 2 runs (18 atoms): 14 s (24 k-points) and 25 s (84 k-points) on 4 vCPUs (AMD EPYC).", "Our DFT code, r²SCAN single point with band energies (18 atoms, 24 k-points, bands at 44 k-points): 10 s on 16 vCPUs (AMD EPYC).", "Our DFT code, r²SCAN single point with band energies (18 atoms, 24 k-points, bands at 4 k-points): 10 s on 4 vCPUs (AMD EPYC).", "Our DFT code, HSE06 single point (18 atoms, 30 k-points): 86 s on 32 vCPUs (AMD EPYC).", "Our DFT code, r²SCAN single point with band energies (18 atoms, 64 k-points, bands at 4 k-points): 21 s on 4 vCPUs (AMD EPYC).", "Our DFT code, r²SCAN DFPT Γ-point phonons, permittivity and Born charges with their ground state (18 atoms, 48 k-points, 234-point k-mesh for the density and further k-points of its own for the field's response): 3.0 min on 16 vCPUs (AMD EPYC).", "pydefect, finite-size charge corrections, 12 runs: 2 to 3 s each on 4 vCPUs (AMD EPYC), summing to 28 s.", "Its runs, timed or not, include those on the perfect crystal, and the semilocal search for the defect's structures."]}}